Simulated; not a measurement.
{"formula": "BaWTeO5F2", "space_group": "P2_1/c", "property": "point defect", "of": {"defect": "La on Ba's site"}, "method": {"name": "HSE06 supercell at one k-point, with the atoms held where r²SCAN left them after a search in PBEsol, and corrected for its size", "program": "VASP 6.6.1, with our DFT code for the band gap and the permittivities, and pydefect 0.10.1 for the correction"}, "notes": ["Charges from +1 to −1 were calculated, in a supercell of 80 atoms whose images lie 11.0 Å apart. There, at one mean-value k-point, away from Γ, VASP relaxed ten defect structures with PBEsol, and then, with r²SCAN, the best at each charge that the defect held. A relaxation stops, often at its first step in the second functional, once it is predicted to gain under 4 meV more in the first or 8 meV in the second, and that gain is counted. One that runs out of steps may have up to 50 meV left. The size correction (after Kumagai and Oba) uses a static permittivity of 8 to 27 by axis.", "Only the nearest neighbours are listed, so longer bonds may be left out.", "In such a compound of W, HSE06's gap may be too wide as well as too narrow, and the levels' depths err with it.", "The remaining notes are on the crystal's structure and ground state.", "In a wide-gap oxide of Ti, V, Nb, Ta, Mo or W, the gap in r²SCAN is typically 0 to 15% below the measured edge of absorption, by our tests."], "caution": "Some of these results are doubtful; see the notes after them.", "values": {"host_band_gap_eV": 4.53, "stable_charges": [1, 0], "further_charges_may_be_stable": true, "transition_levels": [{"charges": "+1/0", "above_valence_band_eV": 3.69, "below_conduction_band_eV": 0.84}]}, "structure": {"cell": {"a": 5.488, "b": 9.968, "c": 12.33, "beta": 115.14}, "sites": [["Ba", "4e", 0.0793, 0.044, 0.3378], ["W", "4e", 0.3875, 0.2349, 0.641], ["Te", "4e", 0.4287, 0.6114, 0.5714], ["O", "4e", 0.2657, 0.736, 0.7684], ["O", "4e", 0.2885, 0.0984, 0.15], ["O", "4e", 0.2925, 0.1617, 0.7588], ["O", "4e", 0.2897, 0.5147, 0.408], ["O", "4e", 0.4083, 0.2495, 0.9852], ["F", "4e", 0.0002, 0.6715, 0.9718], ["F", "4e", 0.4163, 0.0309, 0.5999]], "relaxed_in": "r²SCAN", "starting_structure": "a measured one from the Crystallography Open Database"}, "ground_state": {"method": "r²SCAN", "program": "our DFT code", "energy_above_hull_meV_per_atom": 0, "magnetic_order": "none"}, "notes_on_the_results": {"notes": ["VASP then ran HSE06 on two of the defect's structures and on the perfect cell, with the atoms held. Those are the states that were stable in r²SCAN or might become so, with any other spin that lay lowest in PBEsol but that neither of the two could hold, and the hybrid hasn't tested any other charge. The valence-band top is the perfect cell's highest level, moved by r²SCAN's step from its k-point to the true top, and the gap of 4.5 eV is HSE06's by our DFT code. These values leave out spin–orbit coupling, which narrows the ground state's gap by 0.05 eV.", "As the Fermi level rises through the gap, the defect's charge goes from +1 to 0. (+1/0) lies 3.69 eV above the valence-band top and 0.84 eV below the conduction-band bottom. No negative state was found to be stable in the gap (but no starting structure put a second electron into the first one's distortion).", "Counting from the valence-band top, the study from r²SCAN's energies, in the same gap, has (+1/0) at 3.26 eV. That study's energy at a charge of 0 isn't plain r²SCAN's, whose self-interaction tends to spread a carrier. The trapped electron's energy is taken from its orbital, as calculated in the same structure without that carrier.", "At a charge of +1, it has 5 F at 2.32 to 2.77 Å and 4 O at 2.51 to 3.03 Å, where Ba had 5 F at 2.65 to 3.21 Å and 6 O at 2.78 to 3.21 Å (of which 2 O are now 3.56 to 3.66 Å away), and lies 0.4 Å off the site. At a charge of 0, with one unpaired electron and 82% of the atoms' spin on one W, it has 5 F at 2.33 to 2.68 Å and 4 O at 2.49 to 2.93 Å, where Ba had 5 F at 2.65 to 3.21 Å and 6 O at 2.78 to 3.21 Å (of which 2 O are now 3.62 to 3.69 Å away), and lies 0.5 Å off the site.", "With self-interaction taken out, the study in r²SCAN traps an electron 1.28 eV from the conduction-band bottom, at a charge of 0. Methods can differ by half an eV or more on such a carrier, even on one structure.", "Where La has a partly filled d or f shell, its levels are less sure, since its structures and spins come from semilocal functionals, and a hybrid too can misplace such a shell. At a charge of −1 the extra electrons spread widely from each of the search's usual starting structures that settled in PBEsol, whose conduction band lies too low. So four distorted starting structures were relaxed again at a k-point where that band lies 0.10 eV higher. The lowest structure that kept those electrons localised gave no such state back at the usual k-point, with its atoms held. A DX centre isn't ruled out."], "on_the_method": {"known_error": "Twenty donors' levels were 0.13 eV from measured ones on average, but the eight deeper than 0.1 eV were 0.3 off and the worst 1.2."}}, "run_times": {"this_property": ["Our DFT code, r²SCAN single point (40 atoms, 16 k-points): 24 s on 4 vCPUs (AMD EPYC).", "Our DFT code, HSE06 single point with band energies (40 atoms, 8 k-points, bands at 1 k-point): 5.1 min on 16 vCPUs (AMD EPYC).", "Our DFT code, r²SCAN single point with band energies (40 atoms, 45 k-points, bands at 4 k-points): 18 s on 16 vCPUs (AMD EPYC).", "Our DFT code, r²SCAN DFPT Γ-point phonons, permittivity and Born charges with their ground state (40 atoms, 16 k-points, further k-points of its own for the field's response): 2.2 min on 16 vCPUs (AMD EPYC).", "pydefect, finite-size charge corrections, 19 runs: 2 to 4 s each on 4 vCPUs (AMD EPYC), summing to 54 s.", "Its runs, timed or not, include those on the perfect crystal, and the semilocal search for the defect's structures."]}}